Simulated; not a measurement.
{"formula": "CaMgSi2O6", "space_group": "C2/c", "property": "the electronic and static permittivities, Born charges and optical vibrations at Γ", "method": {"name": "the dielectric response, starting from the crystal as relaxed in HSEsol", "program": "our DFT code", "run_in": "HSEsol", "as_run": ["Our DFT code calculated the response to a field and the vibrations at Γ by perturbation theory in HSEsol, for the relaxed crystal. The force constants come from a coarser k-mesh than usual, and are corrected by the change that r²SCAN shows between the two."], "by_quantity": ["birefringence: HSEsol, of the electrons alone, at long wavelengths; in size", "refractive index: HSEsol, of the electrons alone, at long wavelengths"], "in_general": "Perturbation theory gives the electronic permittivity and, except in most magnets, the Born charges. Where it can't take the ground state's functional, another stands in. Harmonic vibrations give the ions' part. Against measurements, r²SCAN's electronic permittivity was typically 5% off (HSE06's 2%), at worst 31% high or 66% low, and the top frequency 3%. Across 120 crystals, r²SCAN's static permittivity was typically 4% off below 20, and 21% above. Our DFT code gives the electrons' response and force constants. A repeat uses VASP. Our own scripts take slopes where runs give only forces or Berry phases, impose symmetry and sum rules, find the modes, and apply Gonze and Lee's formulas."}, "notes": ["Our DFT code calculated the response to a field and the vibrations at Γ by perturbation theory in HSEsol, for the relaxed crystal. The force constants come from a coarser k-mesh than usual, and are corrected by the change that r²SCAN shows between the two."], "structure": {"cell": {"a": 9.704, "b": 8.847, "c": 5.227, "beta": 106}, "sites": [["Ca", "4e", 0, 0.1995, 0.25], ["Mg", "4e", 0, 0.5911, 0.25], ["Si", "8f", 0.2136, 0.0937, 0.7691], ["O", "8f", 0.1154, 0.4119, 0.1426], ["O", "8f", 0.1381, 0.251, 0.679], ["O", "8f", 0.1491, 0.0175, 0.0027]], "relaxed_in": "HSEsol", "starting_structure": "a measured one from the Crystallography Open Database"}, "values": {"electronic_permittivity": 2.81, "static_permittivity": 8.0, "refractive_index": 1.675, "birefringence": 0.033, "lowest_optical_vibration_at_Γ_in_cm⁻¹": 115, "highest_vibration_at_Γ_without_the_longitudinal_shift_in_cm⁻¹": 1087, "highest_vibration_at_Γ_with_the_longitudinal_shift_in_cm⁻¹": 1156}, "notes_on_the_results": {"notes": ["Electronic permittivity ε∞, with the ions held: 2.79 along b, and from 2.76 to 2.87 in the plane of a and c, with a mean of 2.81. Well below the gap and above the vibrations, the mean gives a refractive index of 1.675, and the birefringence is 0.033.", "Born charges in e, as means over directions: Ca +2.42, Mg +2.14, Si +3.18, O1 −1.79 (principal values −2.21, −1.62 and −1.55), O2 −1.79 (principal values −2.21, −1.76 and −1.40), O3 −1.88 (principal values −2.78, −1.46 and −1.40).", "Static permittivity, with the ions free and the cell held: 7.26 along b, and from 7.31 to 9.33 in the plane of a and c, with a mean of 7.97. Of the 5.16 that the ions add to the mean, 1.08 comes from the vibration at 138 cm⁻¹ (kinetic energy 60% Ca and 29% O), 0.81 from that at 451 cm⁻¹ (63% O, 24% Si and 13% Mg) and 0.42 from that at 306 cm⁻¹ (45% Mg, 40% O and 12% Si). The polar vibrations' mean frequency, weighted by what each adds and taken over inverse squares, is 238 cm⁻¹.", "Optical vibrations at Γ, without the longitudinal shift, run from 115 to 1087 cm⁻¹, and number 57. The lowest one's kinetic energy is 76% Ca, 12% Si and 11% O, and the highest one's 57% O and 43% Si. With the field that a long polar wave brings, the highest frequency in any direction is 1156 cm⁻¹."]}, "run_times": {"this_calculation": ["Our DFT code, HSEsol DFPT Γ-point phonons with their ground state (20 atoms, 18 k-points): 14 min on 16 vCPUs (AMD EPYC).", "Our DFT code, r²SCAN DFPT Γ-point phonons with their ground state, 2 runs (20 atoms): 2.5 min (18 k-points) and 3.0 min (45 k-points) on 16 vCPUs.", "Our DFT code, HSEsol single point (20 atoms, 12 k-points): 14 s on 16 vCPUs (AMD EPYC).", "Our DFT code, HSEsol DFPT permittivity and Born charges with their ground state (20 atoms, 12 k-points): 2.8 min on 16 vCPUs (Intel Xeon).", "Together these used 6.0 vCPU-hours."]}}